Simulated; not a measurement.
{"formula": "K2UCl5", "space_group": "Pnma", "property": "effective masses", "method": {"name": "r²SCAN+U without spin–orbit coupling or phonons, as the bare bands' conductivity masses, averaged over each edge's carriers at 300 K", "program": "The DFT code and BoltzTraP2 26.3.1"}, "notes": ["A carrier's mass is the harmonic mean over directions.", "The distance to the next band is the least at one k-point, among the states within 0.1 eV of the edge.", "A density-of-states mass is that of one band with both spins which would hold as many carriers.", "The moments are held in their order, which a real crystal may have lost at 300 K. Another order, even of nearly the same energy, can halve or double a heavy mass.", "Values are capped at 50 mₑ. A heavier mass is only rough, and the interpolation's noise can make it far too light.", "These masses can depend strongly on the U, and with the same U two codes differed by a quarter in one of our tests. Real carriers in such a crystal may hop as small polarons, which are left out.", "In reality an actinide's 5f bands are much changed by spin–orbit coupling and by correlation, which are left out, so the figures for any edge that is made of them are only a rough guide.", "Coordinates of k are in the reciprocal axes of the conventional cell.", "The remaining notes are on the crystal's structure and ground state.", "The ground state's moments on uranium are the spins alone, without the orbital moments that spin–orbit coupling brings. The real moments on uranium, and their order, may be quite different, or they may vanish.", "In our tests on UO₂, CeO₂ and CeF₃, the gap in r²SCAN+U was about 1 to 3 eV too narrow (against the measured gaps in Chen and Kaltsoyannis, J. Phys. Chem. C 126, 11426, 2022; Lukens et al., Chemical Science, 2023; and Itoh et al., Journal of Luminescence, 2009).", "With spin–orbit coupling a gap in r²SCAN+U is usually too narrow, so it needn't be nearer the real one than the gap without.", "r²SCAN+U can choose the wrong magnetic order, or give one to a crystal that really has none."], "caution": "Some of these results are doubtful; see the notes after them.", "structure": {"cell": {"a": 12.808, "b": 8.807, "c": 8.019}, "sites": [["K", "8d", 0.1724, 0.0044, 0.0452], ["U", "4c", 0.0049, 0.25, 0.5764], ["Cl", "4c", 0.0069, 0.25, 0.9292], ["Cl", "4c", 0.1804, 0.25, 0.3669], ["Cl", "4c", 0.2927, 0.25, 0.8286], ["Cl", "8d", 0.0827, 0.5434, 0.6631]], "relaxed_in": "r²SCAN+U (U = 1 eV on uranium)", "starting_structure": "a calculated one from the Materials Project"}, "values": {"electron_mass_mₑ": 17, "electron_masses_by_direction_mₑ": {"along a": 8.1, "along c": 33, "along b": 44}, "electron_density_of_states_mass_mₑ": 9.4, "effective_density_of_conduction_states_at_300_K_per_cm3": 7.2e+20, "conduction_bottom_at": "Γ", "distance_to_the_next_conduction_band_of_its_spin_eV": 0.0, "distance_to_the_conduction_bottom_of_the_other_spin_eV": 0.67, "hole_mass_mₑ": "over 50", "hole_masses_by_direction_mₑ": {"along b": 35, "along a": "over 50", "along c": "over 50"}, "hole_density_of_states_mass_mₑ": 21, "effective_density_of_valence_states_at_300_K_per_cm3": 2.4e+21, "valence_top_at": "near k = (0.05, 0, 0.37)", "distance_to_the_next_valence_band_of_its_spin_eV": 0.0, "distance_to_the_valence_top_of_the_other_spin_eV": 2.93}, "ground_state": {"method": "r²SCAN+U", "program": "dft", "energy_above_hull_meV_per_atom": 0, "magnetic_order": "ferromagnetic", "kind_of_order_is_decided_in_this_method": false}, "notes_on_the_results": {"notes": ["The valence band comes within 0.02 eV of its top at Γ too.", "Holes, whose edge lies at a point near k = (0.05, 0, 0.37): 35.2 mₑ along b, 140 along a and 190 along c, with a harmonic mean of 73. Their band comes within 0.02 eV of that edge at Γ, where the gap counts as direct. Their density-of-states mass, that of one band with both spins which would hold as many carriers as all their valleys do, is 20.9 mₑ. At the edge's own wavevector, the next band of its spin lies 0.01 eV lower. Among the states within 0.1 eV of the edge, that vertical distance falls to zero. The other spin's edge lies about 2.93 eV lower.", "The remaining notes are on the crystal's structure and ground state.", "The magnetic order is undecided, since the lowest states are too close to rank with confidence.", "The ground state's band edges weren't searched for again with spin–orbit coupling, so its gap with that may be too wide."], "on_the_method": {"known_error": "We have no test on magnets or on bands as narrow as its electrons' and holes', whose masses depend strongly on the functional and the U, and whose real carriers often hop as small polarons."}}, "run_times": {"this_property": ["r²SCAN+U single point with band energies, 8 runs (32 atoms, 48 k-points, spin-polarised): from 2.2 min (bands at 2 k-points) to 6.0 min (bands at 160 k-points) on 16 vCPUs (AMD EPYC), summing to 35 min.", "BoltzTraP2, band interpolation and Boltzmann transport (32 atoms, 32 bands, 151 irreducible k-points): 11 s on 4 vCPUs (Intel Xeon).", "Together these used 9.2 vCPU-hours."]}}